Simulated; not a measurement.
{"title": "I* + H* → HI(g), at facing atoms of two dimer rows (Ge–I and Ge–H) on Ge(001)-2×1", "sort": "recombinative desorption", "process": "epitaxy on Ge from the vapour, or its doping, pretreatment or contamination", "equation": "I* + H* → HI(g)", "surface": "Ge(001)-2×1: rows of dimers, eight to a cell. It is clean but for the reacting site. The site is facing atoms of two dimer rows (Ge and Ge), of which the first bears I and the second H. In the equation, * marks a group on the surface.", "series": [{"series": "recombinative desorption, as the reaction changes (crystal: Ge; face: (001)-2×1; cover of the other sites: none; site: facing atoms of two dimer rows)", "what_changes": "the reaction", "here": "I* + H* → HI(g), at facing atoms of two dimer rows (Ge–I and Ge–H)"}, {"series": "recombinative desorption, as the crystal changes (reaction: I* + H* → HI(g); face: (001)-2×1; cover of the other sites: none; site: facing atoms of two dimer rows)", "what_changes": "the crystal", "here": "Ge, at facing atoms of two dimer rows (Ge–I and Ge–H)"}, {"series": "recombinative desorption, as the site changes (reaction: I* + H* → HI(g); crystal: Ge; face: (001)-2×1; cover of the other sites: none)", "what_changes": "the site", "here": "at facing atoms of two dimer rows (Ge–I and Ge–H)"}, {"series": "recombinative desorption, as the cover of the other sites changes (reaction: I* + H* → HI(g); crystal: Ge; face: (001)-2×1; at facing atoms of two dimer rows (Ge–I and Ge–H))", "what_changes": "the cover of the other sites", "here": "none"}, {"series": "recombinative desorption, as the site's atoms change (reaction: I* + H* → HI(g); crystal: Ge; face: (001)-2×1; cover of the other sites: none; site: facing atoms of two dimer rows)", "what_changes": "the site's atoms", "here": "at facing atoms of two dimer rows (Ge–I and Ge–H)"}], "method": {"slab": "The slab has 7 atomic layers, and was built at the bulk's r²SCAN+rVV10 lattice constants. Its lowest two layers are held, as is the underside's ending of H. The top's reconstruction and cover were chosen, and weren't tested against others. For this record DFT relaxed all but the 64 held atoms of the slab's 146 (Ge₁₁₂H₃₃I), in a periodic cell of 16.00 by 16.00 Å at 90° (2.56 nm²) that is 25 Å high.", "dft": "Plane-wave PAW DFT in our DFT code, with a cutoff of 510 eV (around which the plane waves fade out), the single k-point (0.25, 0.25), Gaussian smearing of 0.02 eV and a dipole correction. Each gas is one molecule in a box, at the same cutoff. Structures were converged on r²SCAN+rVV10's own forces, to 0.03 eV/Å unless a doubt says otherwise, by our optimiser, in which a learned potential only chooses the next point. Each energy is then a single point with a search for lower electronic states, magnetic ones included. The values in HSE06-D3(BJ), rev-vdW-DF2 and RPBE are such single points on r²SCAN+rVV10's structures, and not those methods' own minima or saddles. RPBE has no dispersion term, so can put a state that dispersion binds, as it does a large adsorbed molecule, far too high.", "search": "Paths were searched with the potential PET-MAD (PET-MAD-S 1.6, learned from r²SCAN without spin), with D3(BJ) added. From 1 choice of reacting atoms it relaxed 80 poses with the bonds half made, tried to climb from 1 of them to saddles, and drove the bonds from 10 other starts, and found 9 paths, repeats included. One of the lowest paths was then tried in DFT. A lower path, or another reaction altogether, may exist.", "zero_point_terms": "They are harmonic, from the vibrations of 10 atoms at and around the reacting bonds, with all the others held. Each is for r²SCAN+rVV10's own states, and needn't suit a method whose value is between others."}, "known_errors": ["This sort of step missed our check against measurements. Against 6 measured barriers to the desorption of H₂ from Si, Ge and diamond, and of HCl and HBr from Ge, with zero-point terms added and the lowest of our mechanisms for each, r²SCAN+rVV10 was off by 0.33 eV on average (15% of their mean size), and too high in 4. On the same structures the error was 0.34 eV (15%) in HSE06-D3(BJ), 0.43 eV (19%) in rev-vdW-DF2, 0.49 eV (21%) in RPBE. Of 8 differences over 0.3 eV between those cases, r²SCAN+rVV10 had the right sign in 8, and was off by 0.63 eV (39%) on average. Most of the references rest on desorption peaks with an assumed prefactor, and are uncertain by about 15%. The largest misses, on diamond, are each for one mechanism. ", "In 94 random steps of this kind, a second search with two to four times the tries found a path more than 0.1 eV lower, or one with no barrier, in 6, where barriers averaged 1.0 eV. Six slower ones hadn't ended, and neither search can find a mechanism that wasn't among its routes.", "On our structures, mostly of non-metals, VASP's single points repeated 133 of r²SCAN+rVV10's barriers to 0.008 eV on average (1% of their mean size), and 159 reaction energies to 0.012 eV (1%). A finer k-mesh moved such values by under 0.01 eV on average (under 1%), and by 0.17 eV at most.", "Energies are electronic ones, extrapolated to no smearing, with no zero-point, thermal or entropy terms and no spin–orbit coupling. They hold for this slab and coverage, and the slab's size wasn't varied for this case."], "reacting_bonds": {"site_and_mechanism": "the two groups join and leave", "bonds_to_form": ["I145–H146"], "bonds_to_break": ["Ge10–H146"], "bonds_free_to_break_or_stay": ["Ge11–I145"]}, "outcome": "No saddle was found. The atoms were dragged into the product's bonding, and fell out of it when they were let go. So as far as it was followed, the step needs only the rise to the products apart. The rest of the way to the gas wasn't calculated.", "values": [{"quantity": "rise with no saddle", "definition": "The energy of the products apart less that of the surface before the step. r²SCAN+rVV10 found no saddle on the way. The other methods didn't test for one.", "eV": {"r²SCAN+rVV10": 1.97, "HSE06-D3(BJ)": 2.0, "rev-vdW-DF2": 1.65, "RPBE": 1.24}, "agreement": "The slab's 3 methods with dispersion span 0.35 eV, or 18% of r²SCAN+rVV10's value.", "zero_point_term_to_add_eV": {"r²SCAN+rVV10": -0.08}}, {"quantity": "reaction energy", "definition": "The energy of the products apart less that of the surface before the step. It's negative where the step releases energy. The surface after is the lowest of 3 relaxed forms.", "eV": {"r²SCAN+rVV10": 1.97, "HSE06-D3(BJ)": 2.0, "rev-vdW-DF2": 1.65, "RPBE": 1.24}, "agreement": "The slab's 3 methods with dispersion agree on the sign, and span 0.35 eV, or 18% of r²SCAN+rVV10's value. RPBE, without dispersion, has the same sign as r²SCAN+rVV10.", "zero_point_term_to_add_eV": {"r²SCAN+rVV10": -0.08}}], "states": {"about": "All of these are r²SCAN+rVV10's, unless a key names another method. An atom's number is its place in the cell, and a bonded neighbour is any atom within about 1.3 times the sum of the covalent radii, which at a saddle can be a mere contact. Energies count from the surface before the step, with any arriving gas far away. Stiff vibrations are the harmonic ones above 1300 cm⁻¹, of the atoms around the reacting bonds alone. Bader's charges are left out where their basins were doubtful, and on a slab with covalent bonds between like atoms, where their signs can mislead. Löwdin's are on another scale, and are too positive by the electrons that their orbitals miss, as their mean shows. A slab's gap and edges are those of the whole thin slab at its k-points, surface states and underside included, so they aren't the material's own. Those points omit Γ, so they can overstate even the slab's gap, and serve only to compare states. Where a molecule has no bound empty level, its LUMO is a state of its box. The dipole is the whole cell's, and is positive where its positive end is on top.", "in_order": [{"state": "the surface before the step", "is": "a minimum", "energy_eV": 0.0, "lengths_Å": {"I145–H146": 3.98, "Ge10–H146": 1.53, "Ge11–I145": 2.59}, "stiff_vibrations_per_cm": [2078], "bonded_neighbours_Å": {"Ge10": "H146 1.53, Ge26 2.45, Ge22 2.45, Ge9 2.50", "Ge11": "Ge23 2.46, Ge27 2.47, Ge12 2.60, I145 2.59", "I145": "Ge11 2.59", "H146": "Ge10 1.53"}, "loewdin_charges_e": {"Ge10": 0.13, "Ge11": 0.11, "I145": -0.17, "H146": 0.01, "mean of all atoms": 0.03}, "gap_eV": {"r²SCAN+rVV10": 0.54, "HSE06-D3(BJ)": 0.87}, "band_edges_from_the_vacuum_eV": {"r²SCAN+rVV10": {"highest_filled": -5.25, "lowest_empty": -4.71}, "HSE06-D3(BJ)": {"highest_filled": -5.35, "lowest_empty": -4.48}}, "dipole_e_Å": -0.33}, {"state": "the path's start", "is": "a minimum", "energy_eV": 0.0, "lengths_Å": {"I145–H146": 3.97, "Ge10–H146": 1.53, "Ge11–I145": 2.59}}, {"state": "the path's end", "is": "no minimum, but the point to which the atoms were dragged", "energy_eV": 1.76, "lengths_Å": {"I145–H146": 1.62, "Ge10–H146": 3.3, "Ge11–I145": 4.47}}, {"state": "the surface after the step", "is": "a minimum", "bonded_neighbours_Å": {"Ge10": "Ge22 2.53, Ge26 2.53, Ge9 2.53", "Ge11": "Ge27 2.44, Ge23 2.44, Ge12 2.53"}, "loewdin_charges_e": {"Ge10": -0.09, "Ge11": 0.2, "mean of all atoms": 0.03}, "gap_eV": {"r²SCAN+rVV10": 0.72, "HSE06-D3(BJ)": 1.07}, "band_edges_from_the_vacuum_eV": {"r²SCAN+rVV10": {"highest_filled": -5.14, "lowest_empty": -4.41}, "HSE06-D3(BJ)": {"highest_filled": -5.23, "lowest_empty": -4.15}}, "dipole_e_Å": -0.1}, {"state": "the leaving gas", "is": "a molecule of HI", "lengths_Å": {"I145–H146": 1.61}, "stiff_vibrations_per_cm": [2318], "bonded_neighbours_Å": {"I145": "H146 1.61", "H146": "I145 1.61"}, "loewdin_charges_e": {"I145": -0.04, "H146": 0.11, "mean of all atoms": 0.04}, "homo_lumo_gap_eV": {"r²SCAN+rVV10": 5.61, "HSE06-D3(BJ)": 6.19}}]}, "structures": {"about": "Positions in Å of the reacting groups and the atoms that hold them, with the vacuum along +z. The slab is periodic in its plane, so two bonded atoms may be printed a cell apart. The minima and saddles are r²SCAN+rVV10's.", "the path's start": "Ge9 0.77 8.00 14.91; Ge10 3.24 8.00 15.29; Ge11 8.81 8.00 15.28; Ge12 11.35 8.00 15.82; Ge22 3.96 6.01 14.06; Ge23 8.14 5.92 14.14; Ge26 3.96 10.00 14.06; Ge27 8.14 10.08 14.14; I145 7.50 8.00 17.51; H146 3.60 8.00 16.78", "the surface after the step": "Ge9 0.99 8.00 14.91; Ge10 3.38 8.00 15.74; Ge11 8.99 8.00 14.91; Ge12 11.38 8.00 15.74; Ge22 3.91 6.13 14.13; Ge23 8.09 5.87 14.13; Ge26 3.91 9.87 14.13; Ge27 8.09 10.13 14.13"}, "run_times": ["relaxations with the learned potential PET-MAD and D3(BJ) (146 atoms): 51 s on 8 vCPUs (AMD EPYC).", "r²SCAN+rVV10 relaxation in our DFT code, with the learned potential PET-MAD choosing the steps, 9 runs (144 to 148 atoms): 60 to 595 s each on 16 vCPUs (AMD EPYC, Intel Xeon).", "r²SCAN+rVV10 single point in our DFT code, with a search for lower electronic states, 11 runs (144 to 146 atoms): 188 to 1,019 s each on 16 vCPUs (AMD EPYC).", "search for the step's paths with the learned potential PET-MAD and D3(BJ) (146 atoms): 742 s on 16 vCPUs (AMD EPYC).", "r²SCAN+rVV10 search for saddles and their ends in our DFT code, with the learned potential PET-MAD choosing the steps (146 atoms): 4,629 s on 16 vCPUs (AMD EPYC).", "r²SCAN+rVV10 relaxation of a molecule in our DFT code, with the learned potential PET-MAD choosing the steps (2 atoms): 9 s on 8 vCPUs (AMD EPYC).", "r²SCAN+rVV10 single point of a molecule in our DFT code, with a search for lower electronic states (2 atoms): 12 s on 8 vCPUs (AMD EPYC).", "rev-vdW-DF2 single point of a molecule in our DFT code, with a search for lower electronic states (2 atoms): 10 s on 8 vCPUs (AMD EPYC).", "RPBE single point of a molecule in our DFT code, with a search for lower electronic states (2 atoms): 7 s on 8 vCPUs (AMD EPYC).", "HSE06-D3(BJ) single point of a molecule in our DFT code, with a search for lower electronic states (2 atoms): 12 s on 8 vCPUs (AMD EPYC).", "rev-vdW-DF2 single point in our DFT code, with a search for lower electronic states, 2 runs (144 to 146 atoms): 129 to 137 s each on 16 vCPUs (AMD EPYC).", "RPBE single point in our DFT code, with a search for lower electronic states, 2 runs (144 to 146 atoms): 130 to 187 s each on 16 vCPUs (AMD EPYC).", "HSE06-D3(BJ) single point in our DFT code, with a search for lower electronic states, 2 runs (144 to 146 atoms): 38 to 41 s each on one H200.", "r²SCAN+rVV10 force constants by finite differences in our DFT code, 2 runs (144 to 146 atoms): 1,042 to 1,427 s each on 16 vCPUs (AMD EPYC).", "r²SCAN+rVV10 force constants by finite differences in our DFT code (2 atoms): 21 s on 8 vCPUs (AMD EPYC)."]}